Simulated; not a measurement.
{"formula": "IrPt2Zn5", "space_group": "I4/mmm", "property": "Bader charges", "method": {"name": "r²SCAN, with Bader's analysis of the density", "program": "our DFT code", "known_error": "In our tests on over 100 crystals, our DFT code's and VASP's mean charges of an element differed by 0.01 e in the median, and by about 0.3 e at most, in perchlorates, where our DFT code's match a calculation with all the electrons."}, "notes": ["Sites are numbered by element in the order of the structure's list, and are given only where an element's atoms differ by 0.05 e or more.", "A Bader charge is not an oxidation state: in a salt it's usually smaller, and in an alloy it also counts how the atoms share the space.", "Our own script averages the atoms' charges, and gives any maximum of the density on a bond between two like atoms of a non-metal or metalloid to those atoms.", "Electrons between the atoms, as in an electride, count as an atom's unless the density has a maximum there.", "The values leave out spin–orbit coupling."], "caution": "The crystal's structure or ground state is in some doubt; see the notes after the results.", "structure": {"cell": {"a": 4.442, "c": 11.321}, "sites": [["Ir", "2a", 0, 0, 0], ["Pt", "4e", 0, 0, 0.2534], ["Zn", "2b", 0, 0, 0.5], ["Zn", "8g", 0, 0.5, 0.1245]], "relaxed_in": "r²SCAN", "starting_structure": "a calculated one from the Alexandria database"}, "values": {"mean_charges_e": {"Ir": -0.94, "Pt": -0.78, "Zn": 0.5}, "charges_of_unlike_sites_e": {"Zn1": 0.34, "Zn2": 0.54}, "mean_basin_volumes_Å3": {"Ir": 19.7, "Pt": 18.7, "Zn": 10.9}}, "ground_state": {"method": "r²SCAN", "program": "our DFT code", "energy_above_hull_meV_per_atom": 99, "magnetic_order": "none"}, "notes_on_the_results": {"notes": ["The remaining notes are on the crystal's structure and ground state.", "Started from a learned potential's guess instead, DFT relaxes the crystal into another form, with space group I4/mmm and 13.95 Å³ per atom, which is 57 meV per atom lower, and which the energy above the hull doesn't count."]}, "run_times": {"this_property": ["Our DFT code, r²SCAN single point with Bader charges (8 atoms, 864 k-points): 40 s on 4 vCPUs (Intel Xeon)."]}}